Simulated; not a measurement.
{"formula": "BaNi2Ga2", "space_group": "Fddd", "property": "plasma frequency and Fermi velocity", "method": {"name": "r²SCAN", "program": "The DFT code and BoltzTraP2 26.3.1", "known_error": "In our tests on 28 metals, its plasma frequencies missed the measured ones by 13% in the median and were mostly too high, most of all in the magnets Fe and FeSn, at 1.7 and 2.6 times the measured."}, "notes": ["BoltzTraP2 interpolated the bands from 1201 irreducible k-points. The sums over the Fermi surface are at 300 K, without spin–orbit coupling. The plasma frequency is Drude's, unscreened. All electrons are taken to have one mean free path λ, which isn't calculated. Correlations that make electrons heavier are left out."], "values": {"plasma_frequency_eV": 3.43, "rms_fermi_velocity_1e5_m_per_s": 3.93, "resistivity_times_mean_free_path_1e-16_ohm_m2": 17.9, "lowest_plasma_frequency_eV": 3.36, "highest_plasma_frequency_eV": 3.47, "resistivity_times_mean_free_path_along_best_axis_1e-16_ohm_m2": 17.2, "resistivity_times_mean_free_path_along_worst_axis_1e-16_ohm_m2": 18.6}, "structure": {"origin_choice": 2, "cell": {"a": 6.278, "b": 10.82, "c": 11.917}, "sites": [["Ba", "8a", 0.125, 0.125, 0.125], ["Ni", "16g", 0.125, 0.125, 0.5083], ["Ga", "16f", 0.125, 0.448, 0.125]], "relaxed_in": "r²SCAN", "starting_structure": "a calculated one from the Alexandria database"}, "ground_state": {"method": "r²SCAN", "program": "dft", "energy_above_hull_meV_per_atom": 52, "magnetic_order": "none"}, "notes_on_the_results": {"notes": ["The plasma frequency is 3.47 eV along a, 3.46 along c and 3.36 along b, with a root mean square of 3.43. On their own k-mesh, these sums have 0.59 states per eV and atom at the Fermi level.", "The resistivity times λ is 17.2 × 10⁻¹⁶ Ω m² along a, 18.0 along b and 18.6 along c, with a harmonic mean of 17.9.", "The remaining notes are on the crystal's structure and ground state.", "Another structure of this formula, one built by analogy with a form of BaPt₂Ga₂, in space group P2_1/c, lies 27 meV per atom below the crystal."]}, "run_times": {"this_property": ["r²SCAN single point with band energies, 7 runs (10 atoms, 240 k-points): from 12 s (bands at 71 k-points) to 63 s (bands at 450 k-points) on 16 vCPUs (Intel Xeon), summing to 3.9 min.", "BoltzTraP2, band interpolation and Boltzmann transport, 4 runs (10 atoms): from 4 s (5 bands, 71 irreducible k-points) to 10 s (6 bands, 1,201 irreducible k-points) on 4 vCPUs (AMD EPYC), summing to 23 s.", "Together these used 63 vCPU-minutes."]}}